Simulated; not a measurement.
{"formula": "K2ZrAs2O6", "space_group": "P-3m1", "property": "orbital make-up of the electronic states", "method": {"name": "r²SCAN, with Löwdin's projections of the states", "program": "our DFT code", "known_error": "In our tests on 61 crystals, our DFT code and VASP agreed within 0.05 eV on a centre and 1 point on a share nine times in ten, but another choice of orbitals often changes a share by 10 to 60% of itself, and typically moves a centre by 0.1 eV, or by 0.3 for an early metal's d and 0.7 for a metal's p."}, "notes": ["Our DFT code projects the states on free atoms' orbitals, made orthogonal by Löwdin's method, and our own script averages over energy, so counts and shares are approximate.", "A shell's centre is the mean energy of the middle 80% of its filled states, over all its element's atoms, and its marks are the means around their 10% and 90% points. Its count includes its share of the bonds, so a formally empty shell has one too.", "What a shell has below the lowest energy that is counted, as in the 2s bands of N, O and F, is left out, so its count can be short.", "Energies are from the valence-band top, and states are counted down to −12 eV, or −17 for K 3p and As 4s. A shell may have gaps between its marks, so its centre is a mean and needn't be a level. Weight in a distant band can pull a mark far out, and the centre too.", "The shares of the highest filled and the lowest empty state are means over any states that are degenerate with them. Those within 0.3 eV can differ, since a flatter band nearby can outweigh that state.", "The rest of the states lies in shells that aren't named, such as most elements' outer s, or in no orbital, as between the atoms. Most metals' empty p shells aren't projected on, so their neighbours' counts and shares take in part of that weight.", "The remaining notes are on the crystal's structure and ground state.", "The gap in r²SCAN is typically 20 to 30% too narrow, by our tests."], "values": {"filled_shells": {"K 3p": {"electrons_per_atom": 6.0, "centre_eV": -12.22, "lower_mark_eV": -12.3, "upper_mark_eV": -12.1}, "Zr 4d": {"electrons_per_atom": 1.8, "centre_eV": -3.69, "lower_mark_eV": -6.9, "upper_mark_eV": -1.5}, "As 4s": {"electrons_per_atom": 1.2, "centre_eV": -7.03, "lower_mark_eV": -9.4, "upper_mark_eV": -0.6}, "As 4p": {"electrons_per_atom": 1.8, "centre_eV": -3.79, "lower_mark_eV": -5.6, "upper_mark_eV": -0.7}, "O 2p": {"electrons_per_atom": 5.0, "centre_eV": -2.76, "lower_mark_eV": -6.0, "upper_mark_eV": -1.0}}, "shares_within_0.3_eV_of_the_valence_band_top_percent": {"O 2p": 61, "As 4p": 18, "As 4s": 15, "Zr 4d": 1, "the rest": 4}, "shares_within_0.3_eV_of_the_conduction_band_bottom_percent": {"As 4p": 35, "Zr 4d": 34, "O 2p": 8, "As 4s": 1, "the rest": 22}, "shares_of_the_highest_filled_state_percent": {"O 2p": 56, "As 4p": 22, "As 4s": 18, "the rest": 4}, "shares_of_the_lowest_empty_state_percent": {"As 4p": 35, "Zr 4d": 33, "O 2p": 5, "As 4s": 1, "the rest": 26}}, "structure": {"cell": {"a": 5.7, "c": 6.926}, "sites": [["K", "2d", "1/3", "2/3", 0.1905], ["Zr", "1a", 0, 0, 0], ["As", "2d", "1/3", "2/3", 0.7113], ["O", "6i", 0.1762, 0.8238, 0.8322]], "relaxed_in": "r²SCAN", "starting_structure": "a calculated one from the Alexandria database"}, "ground_state": {"method": "r²SCAN", "program": "our DFT code", "energy_above_hull_meV_per_atom": 21, "magnetic_order": "none"}, "notes_on_the_results": {"notes": ["The highest energy at which K 3p holds most of the states is −12.12 eV, and the next band begins 2.55 eV above that.", "The remaining notes are on the crystal's structure and ground state.", "The crystal's relaxation began in space group C2/m with 11 atoms in the primitive cell, and ended within 0.03 Å of the higher symmetry of space group P-3m1."]}, "run_times": {"this_property": ["Our DFT code, r²SCAN single point with density of states (11 atoms, 100 k-points, 968-point k-mesh for the density of states): 28 s on 16 vCPUs (Intel Xeon)."]}}